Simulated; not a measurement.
{"formula": "Sc4IrPt2", "space_group": "R-3m", "property": "relaxed structure and formation energy", "method": {"name": "r²SCAN", "program": "dft", "known_error": "On alloys and other crystals with few anions or none in our tests, it missed measured formation enthalpies by 0.05 eV per atom and volumes by 1.5% on average. Its competing phases and elements may have used any of our builds. Put on one zero, their energies agreed within 0.13 meV per atom in nine of ten, but about one magnetic run in fifty ended in another state."}, "notes": ["A learned potential took the relaxation's first steps, and DFT finished it. No distortion of lower symmetry was looked for, except any that an order of spins or orbitals brings, so the crystal may be unstable against one.", "The values with spin–orbit coupling rest on a further run, with no atom moved. All the others leave it out.", "The hull is built from a list of measured and predicted phases of these elements, in the same method. Most of those were relaxed by a learned potential and then loosely by DFT, which in a few left the potential's cell as it was.", "In our tests the cohesive energies of 22 transition metals missed by 0.4 eV per atom on average, and a compound carries its elements' errors in proportion.", "The states at the Fermi level are averaged over about 0.1 eV.", "A label such as Sc1 counts that element's sites, in the structure's order.", "The formation energy is relative to hcp Sc (ferromagnetic in r²SCAN, unlike the real metal; the moments lower that metal by about 40 meV per Sc atom), fcc Ir and fcc Pt.", "Our list of phases has no other structure of this formula, so none was compared."], "values": {"formation_energy_eV_per_atom": -1.163, "energy_above_hull_meV_per_atom": 0, "cohesive_energy_eV_per_atom": 6.11, "band_gap_eV": 0.0, "states_at_fermi_level_per_eV_per_atom": 0.37, "unenhanced_sommerfeld_coefficient_mJ_per_K2_per_mol_of_atoms": 0.86, "density_g_per_cm3": 9.42, "volume_Å3_per_atom": 19.2, "magnetic_order": "none", "formation_energy_with_spin_orbit_eV_per_atom": -1.156, "band_gap_with_spin_orbit_eV": 0.0, "states_at_fermi_level_with_spin_orbit_per_eV_per_atom": 0.35, "dimensions_of_bonding": 3, "is_polar": false, "nearest_neighbours_Å": {"Sc–Pt": 2.78, "Sc–Ir": 2.8}, "neighbours": {"Sc1": "4 Pt (1 at 2.79 and 3 at 2.80 Å), 1 Ir at 2.81 Å and 6 Sc (3 at 3.21 and 3 at 3.22 Å)", "Sc2": "4 Pt (3 at 2.78 and 1 at 2.81 Å), 3 Ir at 2.80 Å and 6 Sc (3 at 3.22 and 3 at 3.26 Å)", "Ir": "8 Sc (6 at 2.80 and 2 at 2.81 Å) and 6 Pt at 3.22 Å", "Pt": "8 Sc at 2.78 to 2.81 Å and 3 Ir at 3.22 Å"}, "lowest_mixture_of_other_formulas": [{"formula": "Sc3Pt2", "space_group": "P-3m1", "share_of_atoms": 0.714, "formation_energy_eV_per_atom": -1.157, "structure_is_from": "OQMD"}, {"formula": "ScIr", "space_group": "Pm-3m", "share_of_atoms": 0.286, "formation_energy_eV_per_atom": -1.122, "structure_is_from": "the Materials Project"}], "energy_above_that_mixture_meV_per_atom": -17}, "structure": {"cell": {"a": 4.562, "c": 22.37}, "sites": [["Sc", "6c", 0, 0, 0.1257], ["Sc", "6c", 0, 0, 0.3764], ["Ir", "3a", 0, 0, 0], ["Pt", "6c", 0, 0, 0.2505]], "relaxed_in": "r²SCAN", "before_relaxation": {"source": "a calculated one from the Alexandria database", "space_group": "R-3m", "cell": {"a": 4.591, "c": 22.39}, "sites": [["Sc", "6c", 0, 0, 0.1257], ["Sc", "6c", 0, 0, 0.3765], ["Ir", "3a", 0, 0, 0], ["Pt", "6c", 0, 0, 0.2505]]}}, "notes_on_the_results": {"notes": ["The relaxed crystal is itself among the listed phases, one from Alexandria.", "No lower state came from starting with parallel spins."]}, "run_times": {"relaxation_and_ground_state": ["The learned potential PET-MAD, first guess at the structure, which DFT may not use (7 atoms): 10 s on 4 vCPUs (Intel Xeon).", "r²SCAN single point, 5 runs (7 atoms): from 7 s (256 k-points, light settings) to 18 s (864 k-points) on 4 vCPUs (AMD EPYC), summing to 55 s.", "r²SCAN relaxation (7 atoms, 256 k-points, 4 steps): 17 s on 4 vCPUs (AMD EPYC).", "r²SCAN single point with band energies (7 atoms, 392 k-points, bands at 180 k-points): 22 s on 4 vCPUs (AMD EPYC).", "r²SCAN single point with density of states (7 atoms, 196 k-points, 1,568-point k-mesh for the density of states): 13 s on 4 vCPUs (AMD EPYC).", "r²SCAN+SOC single point with density of states (7 atoms, 196 k-points, 1,568-point k-mesh for the density of states): 21 s on 16 vCPUs (AMD EPYC).", "Together these used 13 vCPU-minutes."]}}